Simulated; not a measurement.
{"formula": "Ba2WO3F4", "space_group": "Cc", "property": "point defect", "of": {"defect": "F on O's site", "site": ["O", "4a", 0.0583, 0.4077, 0.1783]}, "method": {"name": "r²SCAN supercell at one k-point, searched from several starting structures in PBEsol, relaxed in VASP, given its energies by single points in our DFT code, corrected for its size, and set against HSE06's band edges", "program": "VASP 6.6.1 for the supercells' structures, with our DFT code for their energies, our DFT code for the band edges and the permittivity, our DFT code for the search for higher spins, and pydefect 0.10.1 for the correction", "known_error": "This sort of defect wasn't checked systematically, but donors' levels deeper than 0.1 eV were 0.4 eV from measured ones on average, and anion vacancies' 0.6 eV; formation energies were 0.5 eV off for Schottky and Frenkel pairs, nearly all in halides, and a like calculation of neutral oxygen vacancies was 0.8 eV off. All those tests but the oxygen vacancies' had VASP's energies for the supercells, and not our DFT code's. For those energies the cells weren't relaxed again in our DFT code, which would usually change the energies only slightly. A capture's relaxation and emission peak are more sensitive to that."}, "notes": ["The remaining notes are on the crystal's structure and ground state.", "In a wide-gap oxide of Ti, V, Nb, Ta, Mo or W, the gap in r²SCAN is typically 0 to 15% below the measured edge of absorption, by our tests.", "With spin–orbit coupling a gap in r²SCAN is usually too narrow, so it needn't be nearer the real one than the gap without."], "caution": "Some of these results are doubtful; see the notes after them.", "structure": {"cell": {"a": 11.481, "b": 9.438, "c": 7.186, "beta": 126.06}, "sites": [["Ba", "4a", 0, 0.1181, 0], ["Ba", "4a", 0.2076, 0.3246, 0.6716], ["W", "4a", 0.3827, 0.031, 0.5483], ["O", "4a", 0.0583, 0.4077, 0.1783], ["O", "4a", 0.2833, 0.1835, 0.3929], ["O", "4a", 0.3674, 0.0607, 0.7919], ["F", "4a", 0.0022, 0.1507, 0.3785], ["F", "4a", 0.1886, 0.0834, 0.893], ["F", "4a", 0.32, 0.4628, 0.0567], ["F", "4a", 0.4619, 0.1664, 0.1905]], "relaxed_in": "r²SCAN", "starting_structure": "a calculated one from the Materials Project"}, "values": {"host_band_gap_eV": 5.29, "stable_charges": [1, 0, -1], "transition_levels": [{"charges": "+1/0", "above_valence_band_eV": 4.02, "below_conduction_band_eV": 1.27}, {"charges": "0/-1", "above_valence_band_eV": 5.12, "below_conduction_band_eV": 0.18}], "formation_energy_with_fermi_level_at_valence_band_top_eV": {"+1": -3.71, "0": 0.31, "-1": 5.43}, "formation_energy_with_fermi_level_in_mid_gap_eV": -1.06, "growth_for_these_energies": {"favours_the_defect": "most", "chemical_potentials_from_elements_at_0_K_eV": {"F": -3.6, "O": -3.15}, "in_equilibrium_with": ["elemental W", "solid BaF₂ from the Materials Project", "solid BaWO₂F₄ from OQMD"]}, "opposite_growth": {"chemical_potentials_from_elements_at_0_K_eV": {"F": -2.93, "O": -1.1}, "in_equilibrium_with": ["O₂ gas at 1000 K and 1 bar", "solid BaF₂ from the Materials Project", "solid BaWO₄ from the Materials Project"], "adds_to_formation_energy_eV": 1.39}, "unpaired_electrons": {"+1": 0, "0": 1, "-1": null}, "capture_of_a_carrier": {"charge_before": 0, "captures": "hole", "zero_phonon_line_eV": 4.02, "relaxation_energy_eV": 1.12, "mean_phonon_energy_meV": 85, "huang_rhys_factor": 13.2, "classical_barrier_to_nonradiative_capture_eV": 1.88, "emission_peak_if_radiative_eV": 2.9, "emission_width_at_300_K_eV": 0.75}}, "ground_state": {"method": "r²SCAN", "program": "our DFT code", "energy_above_hull_meV_per_atom": 0, "magnetic_order": "none"}, "notes_on_the_results": {"notes": ["Charges from +1 to −1 were calculated, in a supercell of 80 atoms whose images lie 11.5 Å apart. There, at one mean-value k-point, away from Γ, VASP relaxed eleven defect structures with PBEsol, and then, with r²SCAN, the best at each charge that the defect held. A relaxation stops, often at its first step in the second functional, once it is predicted to gain under 4 meV more in the first or 8 meV in the second, and that gain is counted. One that runs out of steps may have up to 50 meV left. The size correction (after Kumagai and Oba) uses a static permittivity of 10.4 to 19.5 by axis. Of three sites it is on the one that is lowest at a charge of +1, by 0.05 and 0.31 eV in PBEsol. Its other charges were started only there, and on another site its levels may differ.", "Aligned by the mean electrostatic potential, HSE06's valence-band top lies 0.73 eV below r²SCAN's, and its conduction-band bottom 0.43 eV above r²SCAN's, whose gap is 4.13 eV with the supercell's settings. These values leave out spin–orbit coupling, which narrows the ground state's gap by 0.11 eV. Unless it is said below, a deep level stays put while those edges move, so its depth changes by that edge's shift.", "The formation energies and levels are from single points in our DFT code with r²SCAN, at the same k-point, on the structures that VASP relaxed: the perfect cell's and the defect's at charges of +1, 0 and −1. The elements' energies are our DFT code's too, as the chemical potentials are. The structures, the spins, the orbitals that decide which states count and the relaxation that follows a capture are VASP's. So are r²SCAN's own gap and band edges above, and the energy by which the perfect crystal traps a carrier, which therefore compares only roughly with the energies here.", "At a charge of +1, it has 1 W at 1.91 Å, where O had 1 W at 1.75 Å. At a charge of 0, with one unpaired electron and 72% of the atoms' spin on one W, it has 1 W at 1.97 Å, where O had 1 W at 1.75 Å. At a charge of −1, it has 1 W at 1.99 Å and 2 Ba at 2.85 to 2.89 Å, where O had 1 W at 1.75 Å and 2 Ba at 2.92 to 2.99 Å.", "Where a closed shell's last filled and first empty orbitals lay close in energy and were at least partly localised, our DFT code relaxed it in r²SCAN both without spin and as a triplet. For the charge of −1, where they lay 0.07 eV apart, the triplet puts an electron into the conduction band, and so isn't counted as a state of the defect; its total energy is 0.16 eV lower than the closed shell's. With the true, wider gap the defect might hold such a triplet, so the spin at −1 is unsure in r²SCAN. No state with opposed spins and no net moment was sought.", "At a charge of 0 the defect can capture a hole from the valence-band top, which frees 4.02 eV. The atoms then move, by 2.5 amu^½ Å in mass-weighted distance, and give 1.12 eV to phonons, so the emission peaks at 2.90 eV. Of that relaxation, 0.46 eV is the correction for the cell's size, mostly for the ions' polarisation beyond it. The motion and its forces are only those within the cell. By the forces that set off that motion, the phonons' mean energy is 85 meV, and so the Huang–Rhys factor is 13. That makes the band 0.72 eV wide at half its height in the cold, and 0.75 eV at 300 K. The two states' parabolas cross 1.9 eV up, which is the classical barrier to capture without light. Any error in HSE06's gap passes into these energies. Stiff modes rule the phonons' mean energy, so the Huang–Rhys factor is a lower bound. The hole is taken from its band's edge, though by this method it first traps itself in this crystal, by 1.47 eV, which would lower the zero-phonon line by as much. In our tests in GaN, this method's emission peaks were 0.15 to 0.9 eV too low.", "F₂ and O₂ are taken as no richer than at 1000 K and 1 bar, and all else is at 0 K. With the Fermi level less than 3.71 eV above the valence-band top its energy is below zero, so it would form until it had pushed the Fermi level back.", "The level (0/−1) lies inside r²SCAN's own conduction band, and would leave the gap if it moved with that edge to HSE06's. By this method, the last electron at a charge of −1 is bound hardly more deeply, if at all, than one that traps itself in the perfect crystal, which gains 0.74 eV with its self-interaction avoided. So it may belong or pass to the host, and that charge may not be stable. Only the nearest neighbours are listed, so longer bonds may be left out. In such a compound of W, HSE06's gap may be too wide as well as too narrow, and the levels' depths err with it. The edges' error also passes into the formation energies of charged states, and of those with a shallow or localised carrier."]}, "run_times": {"this_property": ["Our DFT code, r²SCAN single point (20 atoms, 32 k-points): 19 s on 4 vCPUs (Intel Xeon).", "Our DFT code, HSE06 single point with band energies (20 atoms, 18 k-points, bands at 2 k-points): 53 s on 16 vCPUs (AMD EPYC).", "Our DFT code, r²SCAN single point with band energies (20 atoms, 60 k-points, bands at 4 k-points): 28 s on 4 vCPUs (Intel Xeon).", "Our DFT code, r²SCAN DFPT Γ-point phonons, permittivity and Born charges with their ground state (20 atoms, 32 k-points, further k-points of its own for the field's response): 57 s on 16 vCPUs (AMD EPYC).", "pydefect, finite-size charge corrections, 14 runs: 1 to 4 s each on 4 vCPUs (AMD EPYC), summing to 24 s.", "Our DFT code, r²SCAN relaxation of a supercell's atoms, to compare its spins, 2 runs (80 atoms, 1 k-point): 86 s (2 steps) and 20 min (spin-polarised, 6 steps) on 4 vCPUs (Intel Xeon).", "Our DFT code, r²SCAN single point, 4 runs (80 atoms, 1 k-point): from 35 s (charged cell) to 59 s on 4 vCPUs (Intel Xeon), summing to 3.1 min.", "Its runs, timed or not, include those on the perfect crystal, and any on an element, but not those behind its hull of competing phases."]}}